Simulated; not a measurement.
{"formula": "BiInTeS2", "space_group": "P2_1/m", "property": "refractive index and optical absorption", "method": {"name": "r²SCAN with spin–orbit coupling, by independent particles, with the shift that would give HSE06's gap without the coupling, and without excitons, local fields or phonons", "program": "dft", "known_error": "In our tests it missed 15 measured gaps of compounds of Tl, Pb or Bi by 0.4 eV on average, mostly too low, and eight refractive indices were 4% too high."}, "notes": ["Each transition is smeared by 0.1 eV, which limits how well an onset is placed.", "Local fields would lower the index and the absorption most for light polarised perpendicular to its layers. In our tests on four layered semiconductors, that index less the one within the layers was 0.2 to 0.6 too high, so a large birefringence may be half the real one, and a small one many times too small or of the wrong sign.", "The remaining notes are on the crystal's structure and ground state.", "With spin–orbit coupling a gap in r²SCAN+rVV10 is usually too narrow, so it needn't be nearer the real one than the gap without."], "caution": "The crystal's structure or ground state is in some doubt; see the notes after the results.", "structure": {"cell": {"a": 6.748, "b": 5.321, "c": 7.947, "beta": 96.66}, "sites": [["Bi", "2e", 0.2416, 0.25, 0.4084], ["In", "2e", 0.1172, 0.25, 0.8619], ["Te", "2e", 0.4946, 0.25, 0.7628], ["S", "2e", 0.9015, 0.25, 0.5711], ["S", "2e", 0.9453, 0.25, 0.1215]], "relaxed_in": "r²SCAN+rVV10", "starting_structure": "a calculated one from the Alexandria database"}, "values": {"refractive_index_at_long_wavelengths": 3.52, "electronic_permittivity": 12.4, "refractive_index_at_589_nm": 4.45, "refractive_index_at_589_nm_by_polarisation": {"at 25° from c": 3.97, "at 19° from a": 4.69, "along b": 4.68}, "birefringence_at_long_wavelengths": 0.212, "birefringence_at_589_nm": 0.723, "abbe_number": null, "onset_of_direct_absorption_at_1_per_μm_eV": 1.6, "onset_above_band_gap_eV": 0.11, "onset_of_direct_absorption_at_10_per_μm_eV": 1.75, "direct_absorption_at_589_nm_per_μm": 27, "efficiency_of_an_ideal_solar_cell_0.5_μm_thick_by_direct_absorption_percent": 27.5}, "ground_state": {"method": "r²SCAN+rVV10", "program": "dft", "energy_above_hull_meV_per_atom": 110, "magnetic_order": "none"}, "notes_on_the_results": {"notes": ["Every transition is moved up by 0.33 eV, which without the coupling would make the least direct gap 1.88 eV, as in HSE06. The coupling narrows r²SCAN's least direct gap by 0.28 eV, to 1.26 eV, which the shift makes 1.60 eV. It narrows r²SCAN's band gap by 0.13 eV, and the same change turns the 1.61 eV in HSE06 into 1.48 eV.", "The polarisations' onsets lie close together: their spread, from where one reaches 1 per μm to where all do, is 0.02 eV.", "Up to 9 eV, the mean ε₂, smoothed by 0.1 eV, has a peak of 20 at 2.6 eV.", "Light of 589 nm lies above the direct gap, so the index there is the real part of a complex one, which we haven't tested and which can change fast with the wavelength. The mean index doesn't rise from 656 nm to 486, where it is 4.69 and 4.23, so it has no Abbe number.", "Sunlight (AM1.5G) offers 29.5 mA/cm² above the band gap of 1.48 eV, of which a film 500 nm thick on a mirror, with no reflection at its front, absorbs 25.3 by direct transitions. With only the radiative loss of a perfect absorber with that gap, a film's efficiency would be 27.5%.", "Without the coupling, by the same functional and shift, absorption would reach 1 per μm at 1.99 eV, which is 0.38 eV above its band gap of 1.61 eV; at 589 nm the absorption would be 3.5 per μm and the index 4.40; a film's efficiency would be 18.4%.", "The remaining notes are on the crystal's structure and ground state.", "Spin–orbit coupling narrows the gap in r²SCAN+rVV10 little, if at all. In our tests on such compounds of Pb, Bi or Po, that gap was typically 20 to 30% narrower than HSE06's, which may itself be too wide."]}, "run_times": {"this_property": ["r²SCAN single point, 2 runs (10 atoms): 6 s (36 k-points) and 17 s (150 k-points) on 4 vCPUs (AMD EPYC).", "r²SCAN single point with band energies (10 atoms, 36 k-points, bands at 97 k-points): 9 s on 16 vCPUs (AMD EPYC).", "r²SCAN single point with band energies, 3 runs (10 atoms, 36 k-points): from 9 s (bands at 10 k-points) to 22 s (bands at 67 k-points) on 4 vCPUs (AMD EPYC), summing to 45 s.", "HSE06 single point with band energies (10 atoms, 75 k-points, bands at 12 k-points): 32 s on 16 vCPUs (AMD EPYC).", "r²SCAN+SOC single point with band energies (10 atoms, 36 k-points, with a search for the band edges over many further k-points): 7 s on 16 vCPUs (AMD EPYC).", "r²SCAN+SOC single point with independent-particle optics (10 atoms, 48 k-points, 1,296-point k-mesh for the optics, 214 bands): 6.0 min on 16 vCPUs (AMD EPYC).", "r²SCAN single point with independent-particle optics (10 atoms, 48 k-points, 1,296-point k-mesh for the optics, 107 bands): 50 s on 16 vCPUs (AMD EPYC).", "r²SCAN single point with independent-particle optics (10 atoms, 60 k-points, 30-point k-mesh for the optics, 107 bands, k·p interpolation between the k-points): 51 s on 4 vCPUs (AMD EPYC).", "Together these used 2.2 vCPU-hours."]}}